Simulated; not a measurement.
{"formula": "V2RhIr9", "space_group": "P4/mmm", "property": "Mössbauer parameters", "of": {"nucleus": "193Ir"}, "method": {"name": "r²SCAN", "program": "dft", "known_error": "These runs use's own PAW data, which differ from the ground state's."}, "notes": ["Spin–orbit coupling is left out, which can move the gradients at and beside Ir. In our tests it moved some heavy elements' by next to nothing, and Bi's in Bi₂Se₃ by over half."], "caution": "Some of these results are doubtful; see the notes after them.", "structure": {"cell": {"a": 3.818, "c": 11.455}, "sites": [["V", "2g", 0, 0, 0.3316], ["Rh", "1a", 0, 0, 0], ["Ir", "1c", 0.5, 0.5, 0], ["Ir", "2e", 0, 0.5, 0.5], ["Ir", "2h", 0.5, 0.5, 0.3349], ["Ir", "4i", 0, 0.5, 0.1705]], "relaxed_in": "r²SCAN", "starting_structure": "a calculated one from the Alexandria database"}, "values": {"sites": {"Ir1": {"isomer_shift_mm_per_s": 0.22, "quadrupole_splitting_mm_per_s": 0.39, "Vzz_1e21_V_per_m2": 2.54, "asymmetry": 0, "Vzz_axis": "along c"}, "Ir2": {"isomer_shift_mm_per_s": 0.67, "quadrupole_splitting_mm_per_s": -0.72, "Vzz_1e21_V_per_m2": -4.57, "asymmetry": 0.31, "Vzz_axis": "at right angles to c"}, "Ir3": {"isomer_shift_mm_per_s": 0.72, "quadrupole_splitting_mm_per_s": -0.92, "Vzz_1e21_V_per_m2": -5.94, "asymmetry": 0, "Vzz_axis": "along c"}, "Ir4": {"isomer_shift_mm_per_s": 0.54, "quadrupole_splitting_mm_per_s": -0.26, "Vzz_1e21_V_per_m2": -1.67, "asymmetry": 0.06, "Vzz_axis": "at right angles to c"}}, "mean_isomer_shift_mm_per_s": 0.57}, "ground_state": {"method": "r²SCAN", "program": "dft", "energy_above_hull_meV_per_atom": 25, "magnetic_order": "none"}, "notes_on_the_results": {"notes": ["The parameters are for atoms at rest. Velocities are for the γ ray of 73 keV. The splitting has the sign of eQVzz, for the ground level's tabulated quadrupole moment Q of +751 mb (Stone, IAEA, INDC(NDS)-0833, 2021). A site's number counts its element's sites in the structure's order.", "At Ir2, a coarser mesh of k-points changes the quadrupole splitting by 0.04 mm/s.", "At Ir4, a coarser mesh of k-points changes the quadrupole splitting by 0.01 mm/s.", "By Löwdin's projections in the DFT code, Ir1's d orbitals hold 7.89 electrons, and dxy + dx²−y² − (dxz + dyz)/2 − dz² is +0.02, with z along the axis of Vzz; Ir2's d orbitals hold 7.89 electrons, and dxy + dx²−y² − (dxz + dyz)/2 − dz² is +0.06, with z along the axis of Vzz; Ir3's d orbitals hold 7.88 electrons, and dxy + dx²−y² − (dxz + dyz)/2 − dz² is +0.04, with z along the axis of Vzz. These counts move charge from anions to cations, so they compare only between sites with like neighbours, and to about 0.03 electron. A positive imbalance makes Vzz more positive, but uneven p orbitals, which aren't counted, often outweigh it.", "The isomer shift is against Ir metal, from the density at the nucleus by a straight line that is fitted to the measured shifts of 7 sites. So few sites make the known error itself unsure, and five of them are complex ions, which we calculated in salts of our own choice."]}, "run_times": {"this_property": ["r²SCAN single point with electric field gradients (12 atoms, 1,152 k-points): 49 s on 4 vCPUs (Intel Xeon).", "r²SCAN single point with electric field gradients on a coarser k-mesh as a check (12 atoms, 486 k-points): 29 s on 4 vCPUs (Intel Xeon).", "r²SCAN single point (12 atoms, 486 k-points): 58 s on 4 vCPUs (Intel Xeon).", "Together these used 9.1 vCPU-minutes."]}}